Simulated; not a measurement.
{"fragment": "acac", "formula": "C5H7O2", "abbreviations": {"acac": "acetylacetonate, C5H7O2"}, "face": "Ir(111)", "about": "Part of a network of reactions for the thermal atomic layer deposition of Ir on itself. The slab was cut from the crystal at rev-vdW-DF2's lattice (a = 3.859 Å), and is 11.1 Å thick, with its lowest 67% of atoms held. In rev-vdW-DF2's tests of this slab with Cl, CO and an adatom, a finer k-mesh than the energies' moved an energy of adsorption by up to 0.02 eV (1.0%), a wider cell (where the site was the same) by 0.05 eV (2.3%), and more held layers by 0.06 eV (2.9%), where the percentages are of those energies' mean size.", "method": "Plane-wave PAW DFT. rev-vdW-DF2 made the structures and vibrations, from starts that learned potentials proposed, and r²SCAN+rVV10, optB88-vdW and RPBE are single points on those structures. optB88-vdW is close kin to rev-vdW-DF2, so their agreement shows little, and RPBE has no dispersion, so it binds large fragments too weakly. A star marks what is adsorbed. Each fragment is alone in its cell on a clean face, where a film that grows is crowded and rough. Energies are electronic, with no zero-point energy unless they say so. The slab is Ir96, with its lowest 64 atoms held, in a cell of 1.03 nm² by 30 Å, with a dipole correction. Its k-mesh is 2×2 shifted for structures and 3×3 shifted for energies, which are extrapolated from a Gaussian smearing of 0.2 eV. Each energy had a search for lower electronic states. rev-vdW-DF2's also tested for a magnet, and the other methods have spin only where it found one. Free molecules and solids were relaxed in rev-vdW-DF2 too, in cells and meshes of their own, and each method has one cutoff for them and the slab. Atoms count as bonded within 1.22 times the sum of their covalent radii plus 0.1 Å, and hollows of different stacking aren't told apart. Wavenumbers are with the slab held still, so by the reduced mass the stretch of a bond to one of its atoms is too low, by up to about half where that atom is much the lighter.", "search": "The learned potential PET-MAD relaxed 64 starts, which were made by docking it at random sites. It then tried 32 changes to the lowest. Another learned potential relaxed 96 more starts. DFT relaxed 5 of the proposed structures.", "known_errors": ["Against 9 binding energies of H, O and small molecules on Ru, Rh and Ir, derived from measurements, the mean absolute error was 0.33 eV (29% of the mean size) in rev-vdW-DF2, 0.49 (43%) in r²SCAN+rVV10, 0.33 (29%) in optB88-vdW and 0.29 (25%) in RPBE. In rev-vdW-DF2, all of them were too strong. RPBE's error is mostly that of NH₃ and two alkanes, which it binds too weakly or not at all. In rev-vdW-DF2, 7 differences between them of over 0.2 eV (0.61 on average) were 25% off, and 100% had the right sign. So rev-vdW-DF2 missed our pass mark (0.2 eV and 25%, with differences under 50% off and 85% right in sign). Trends between faces are barely tested. No measured case had a halogen, a precursor or a large ligand, or was on Mo or a compound.", "A random 75 early fragments were searched again, about three times as hard and from another seed. In rev-vdW-DF2 that found a state over 0.1 eV lower (3% of a mean formation energy) in 6 of them, by at most 0.8 eV. The larger ones among them had had about 50 to 65 starts on PET-MAD, where later ones have 112."], "formation_energy_eV": {"reaction": "5 CH4(g) + 2 H2O(g) → acac* + 8.5 H2(g)", "rev-vdW-DF2": 4.19, "r²SCAN+rVV10": 4.54, "optB88-vdW": 4.1, "RPBE": 6.63, "range": "2.53 eV, 52% of their mean size (0.44 eV without RPBE)", "signs": "agree"}, "in_rev-vdW-DF2": {"bonded": "O to 1 Ir (×2); C to 1 Ir (×2)", "bonds_to_the_slab_Å": {"O6–Ir(s)": [2.1], "C7–Ir(s)": [2.13], "C9–Ir(s)": [2.17], "O14–Ir(s)": [2.02]}, "own_bonds_Å": {"C1–C5": 1.49, "C5–O6": 1.26, "C5–C7": 1.46, "C7–C9": 1.56, "C9–C10": 1.52, "C9–O14": 1.38}, "bader_charge_e": -0.57, "bader_charges_e": {"C1": 0.01, "C5": 0.8, "O6": -1.06, "C7": -0.11, "C9": 0.47, "C10": 0.02, "O14": -0.93}, "work_function_eV": {"clean": 5.75, "with_it": 4.62}, "d_band_centre_of_the_bonded_atoms_when_clean_eV": -2.13, "largest_move_of_a_slab_atom_Å": 0.09, "wavenumbers_cm-1": "60 112 128 142 151 205 222 251 260 294 354 402 449 528 582 597 649 747 871 914 958 978 995 1033 1081 1103 1166 1290 1336 1339 1398 1413 1413 1425 1499 2909 2939 2965 2996 2998 3032 3060", "poses_and_their_eV_above_it_on_the_structures_mesh": [["O to 1 Ir (×2); C to 1 Ir (×2)", 0.0], ["O to 1 Ir (×2); C to 1 Ir (×2)", 0.16], ["O to 1 Ir (×2); C to 1 Ir", 0.21]], "structure_Å": "C1 0.00 0.00 4.02; H2 -1.08 0.18 3.91; H3 0.37 0.72 4.77; H4 0.17 -1.03 4.36; C5 0.64 0.24 2.69; O6 1.19 -0.76 2.14; C7 0.64 1.58 2.11; H8 0.00 2.26 2.69; C9 2.07 2.22 2.04; C10 3.04 1.85 3.15; H11 3.23 0.77 3.18; H12 2.62 2.18 4.12; H13 3.99 2.37 2.99; O14 1.89 3.58 1.97; Ir(s) 1.43 -0.78 0.05; Ir(s) 0.01 1.60 0.08; Ir(s) 2.79 1.63 0.09; Ir(s) 1.43 4.01 0.06"}, "run_times": ["a search for a fragment's poses with the learned potential PET-MAD (110 atoms): 351 s on 16 vCPUs (AMD EPYC).", "relaxations with a learned potential, and not DFT (110 atoms): 20 s on one shared H100.", "rev-vdW-DF2 relaxation of a slab, 6 runs (96 to 110 atoms): 58 to 309 s each on 16 vCPUs (AMD EPYC).", "rev-vdW-DF2 single point on a slab, with a search for lower electronic states, 3 runs (96 to 110 atoms): 37 to 624 s each on 16 vCPUs (AMD EPYC).", "r²SCAN+rVV10 single point on a slab, with a search for lower electronic states, 2 runs (96 to 110 atoms): 237 to 276 s each on 16 vCPUs (AMD EPYC).", "optB88-vdW single point on a slab, with a search for lower electronic states, 2 runs (96 to 110 atoms): 70 to 79 s each on 16 vCPUs (AMD EPYC).", "RPBE single point on a slab, with a search for lower electronic states, 2 runs (96 to 110 atoms): 52 to 64 s each on 16 vCPUs (AMD EPYC).", "rev-vdW-DF2 force constants of an adsorbate by finite differences in the DFT code, 3 runs (110 atoms): 607 to 740 s each on 16 vCPUs (AMD EPYC)."]}